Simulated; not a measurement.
{"formula": "LaZrPd2", "space_group": "P4/mmm", "property": "Bader charges", "method": {"name": "r²SCAN, with Bader's analysis of the density", "program": "our DFT code", "known_error": "In our tests on over 100 crystals, our DFT code's and VASP's mean charges of an element differed by 0.01 e in the median, and by about 0.3 e at most, in perchlorates, where our DFT code's match a calculation with all the electrons."}, "notes": ["A Bader charge is not an oxidation state: in a salt it's usually smaller, and in an alloy it also counts how the atoms share the space.", "Our own script averages the atoms' charges, and gives any maximum of the density on a bond between two like atoms of a non-metal or metalloid to those atoms.", "Electrons between the atoms, as in an electride, count as an atom's unless the density has a maximum there."], "values": {"mean_charges_e": {"La": 1.22, "Zr": 1.66, "Pd": -1.44}, "mean_basin_volumes_Å3": {"La": 23.1, "Zr": 14.0, "Pd": 24.5}}, "structure": {"cell": {"a": 3.395, "c": 7.471}, "sites": [["La", "1a", 0, 0, 0], ["Zr", "1b", 0, 0, 0.5], ["Pd", "2h", 0.5, 0.5, 0.3026]], "relaxed_in": "r²SCAN", "starting_structure": "a calculated one from the Alexandria database"}, "ground_state": {"method": "r²SCAN", "program": "our DFT code", "energy_above_hull_meV_per_atom": 84, "magnetic_order": "none"}, "run_times": {"this_property": ["Our DFT code, r²SCAN single point with Bader charges (4 atoms, 2,352 k-points): 21 s on 4 vCPUs (AMD EPYC)."]}}